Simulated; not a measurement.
{"formula": "Nb3PdAg", "space_group": "I4mm", "property": "electric field gradients and quadrupole couplings", "method": {"name": "r²SCAN", "program": "our DFT code", "known_error": "In our tests on 74 crystals, 83 quadrupole couplings of various elements lay typically 10% from the measured ones, and within 25% four times in five, though small ones can be far off."}, "notes": ["The gradients are for atoms at rest. Vzz is the tensor's principal value of largest size. A coupling is the size of eQVzz/h, for the isotope's tabulated quadrupole moment Q (Stone, IAEA, INDC(NDS)-0833, 2021). A site's number counts its element's sites in the structure's order.", "The gradient at Pd is what is left of large parts that cancel. In our repeats of gradients over 0.3 × 10²¹ V/m² that passed our other checks, our DFT code's and VASP's sizes differed by over a quarter at 3 of 36 sites of Pd and 12 of 55 of Pt."], "caution": "Some of these results are doubtful; see the notes after them.", "values": {"sites": {"Nb1": {"Vzz_1e21_V_per_m2": 2.65, "asymmetry": 0.0, "Vzz_axis": "along c (towards a neighbouring Nb)", "isotope": "93Nb", "quadrupole_coupling_size_MHz": 20.5, "highest_NQR_line_MHz": 3.42}, "Nb2": {"Vzz_1e21_V_per_m2": 0.82, "asymmetry": 0.0, "Vzz_axis": "along c (towards a neighbouring Ag)", "isotope": "93Nb", "quadrupole_coupling_size_MHz": 6.36, "highest_NQR_line_MHz": 1.06}, "Nb3": {"Vzz_1e21_V_per_m2": 6.44, "asymmetry": 0.0, "Vzz_axis": "along c (towards a neighbouring Pd)", "isotope": "93Nb", "quadrupole_coupling_size_MHz": 49.9, "highest_NQR_line_MHz": 8.31}, "Pd": {"Vzz_1e21_V_per_m2": -5.2, "asymmetry": 0.0, "isotope": "105Pd", "quadrupole_coupling_size_MHz": 82.9, "highest_NQR_line_MHz": 24.9}, "Ag": {"Vzz_1e21_V_per_m2": -3.13, "asymmetry": 0.0}}}, "structure": {"cell": {"a": 3.335, "c": 15.479}, "sites": [["Nb", "2a", 0, 0, 0], ["Nb", "2a", 0, 0, 0.2011], ["Nb", "2a", 0, 0, 0.5975], ["Pd", "2a", 0, 0, 0.7951], ["Ag", "2a", 0, 0, 0.394]], "relaxed_in": "r²SCAN", "starting_structure": "a guess, made by putting other elements into a known structure and scaling its cell"}, "ground_state": {"method": "r²SCAN", "program": "our DFT code", "energy_above_hull_meV_per_atom": 69, "magnetic_order": "none"}, "notes_on_the_results": {"notes": ["By Löwdin's projections, Nb1's d orbitals hold 4.31 electrons, and dxy + dx²−y² − (dxz + dyz)/2 − dz² is +0.11, with z along the axis of Vzz; Nb2's d orbitals hold 4.22 electrons, and dxy + dx²−y² − (dxz + dyz)/2 − dz² is −0.01, with z along the axis of Vzz; Nb3's d orbitals hold 4.40 electrons, and dxy + dx²−y² − (dxz + dyz)/2 − dz² is +0.05, with z along the axis of Vzz. These counts move charge from anions to cations, so they compare only between sites with like neighbours, and to about 0.03 electron. A positive imbalance makes Vzz more positive, but uneven p orbitals, which aren't counted, often outweigh it.", "At Pd and Ag, a coarser mesh of k-points may change the gradient by up to a quarter, or by 0.04 × 10²¹ V/m² where it is small."]}, "run_times": {"this_property": ["Our DFT code, r²SCAN single point with electric field gradients, 2 runs (5 atoms): 26 s (2,352 k-points) and 53 s (4,608 k-points) on 4 vCPUs (AMD EPYC).", "Our DFT code, r²SCAN single point (5 atoms, 1,125 k-points): 18 s on 4 vCPUs (AMD EPYC).", "Together these used 6.5 vCPU-minutes."]}}